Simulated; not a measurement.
{"formula": "Y4ZnC2Bi", "space_group": "P-6m2", "property": "magnetic ground state among collinear orders", "method": {"name": "r²SCAN", "program": "dft", "known_error": "On metals with no moment on V to Ni or in an f shell in our tests, it told rightly whether a magnet has a net moment or is an antiferromagnet in 4 of 7, gave moments to 7 of 18 that have no magnetic order, and made weak magnets' moments several times too large. Its competing phases and elements may have used any of our builds. Put on one zero, their energies agreed within 0.13 meV per atom in nine of ten, but about one magnetic run in fifty ended in another state."}, "notes": ["The moments are spins alone, and a site's is that within a sphere whose radius is about 0.4 of its atom's shortest bond.", "A label such as Y2 counts that element's sites, in the structure's order.", "The values with spin–orbit coupling rest on a further run, with no atom moved and the spins started along c. All the others leave it out.", "r²SCAN can give a metal moments that are too large, or that the real one lacks, and can choose the wrong order."], "caution": "Some of these results are doubtful; see the notes after them.", "structure": {"cell": {"a": 3.669, "c": 15.065}, "sites": [["Y", "2g", 0, 0, 0.3295], ["Y", "2h", "1/3", "2/3", 0.1529], ["Zn", "1a", 0, 0, 0], ["C", "2i", "2/3", "1/3", 0.2441], ["Bi", "1d", "1/3", "2/3", 0.5]], "relaxed_in": "r²SCAN", "starting_structure": "a calculated one from the Open Quantum Materials Database"}, "values": {"magnetic_order": "ferromagnetic", "kind_of_order_is_decided_in_this_method": false, "net_moment_μB_per_formula_unit": 1.19, "magnetisation_T": 0.079, "site_moments_μB": {"Y2": 0.08, "Zn": 0.2}, "spin_polarisation_at_fermi_level_percent": -2, "with_spin_orbit": {"sizes_of_spin_moments_μB": {"Zn": 0.19}, "net_spin_moment_μB_per_formula_unit": 1.13}, "without_it_on_the_same_k_points": {"sizes_of_spin_moments_μB": {"Zn": 0.19}, "net_spin_moment_μB_per_formula_unit": 1.11}, "list_of_orders": [{"order": "spins opposed in none of the Zn–Zn pairs at 3.67 Å and all at 15.07 Å", "energy_meV_per_magnetic_atom": -0.5}, {"order": "spins opposed in none of the Zn–Zn pairs at 3.67 Å and half at 15.07 Å", "energy_meV_per_magnetic_atom": -0.3}, {"order": "parallel spins", "energy_meV_per_magnetic_atom": 0}, {"order": "spins opposed in 1/3 of the Zn–Zn pairs at 3.67 Å and none at 15.07 Å", "energy_meV_per_magnetic_atom": 12.1}]}, "ground_state": {"method": "r²SCAN", "program": "dft", "energy_above_hull_meV_per_atom": 91}, "notes_on_the_results": {"notes": ["By their coarse meshes of k-points, the list's energies can be several meV off.", "The polarisation is averaged over about 0.1 eV, and is negative since it favours the minority spin.", "The magnetic order is undecided, since the lowest states are too close to rank with confidence. One of them has opposed spins and no net moment, and the values are for another.", "No state is clearly lower than this one, of those found from seven collinear starts. The list's distances and energies, per Zn, are from rougher runs with fewer k-points, on the structure relaxed from parallel spins. With the full k-points, and relaxed only where that promised a gain, the best other state lies 0.2 meV per Zn lower. That is so slight that parallel spins are shown by convention. Most of the moment lies outside the spheres of the atoms that count as magnetic, so these energies aren't couplings between those atoms' spins. The list leaves out further states, from +17.4 up."]}}